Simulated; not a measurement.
{"formula": "TlNi(BO3)2", "space_group": "R-3", "property": "relaxed structure and formation energy", "method": {"name": "r²SCAN+U (U = 2.4 eV on Ni)", "program": "our DFT code", "known_error": "On oxides and halides with a U in our tests, it missed measured formation enthalpies by 0.03 eV per atom and volumes by 1% on average. Its competing phases and elements may have used any of our builds. Put on one zero, their energies agreed within 0.13 meV per atom in nine of ten, but about one magnetic run in fifty ended in another state."}, "notes": ["A learned potential took the relaxation's first steps, and DFT finished it. No distortion of lower symmetry was looked for, except any that an order of spins or orbitals brings, so the crystal may be unstable against one.", "The values with spin–orbit coupling rest on a further run, with no atom moved and the spins started along c. All the others leave it out. In our tests on six compounds, our DFT code and VASP differed by 0.01 eV per atom on average in the coupling's effect on the formation energy.", "The hull is built from a list of measured and predicted phases of these elements, in the same method. Most of those were relaxed by a learned potential and then loosely by DFT, which in a few left the potential's cell as it was.", "The energies of the metals with a U, and of O₂, F₂ and Cl₂, each have a shift that is fitted to measured formation enthalpies.", "The formation energy is relative to hcp Tl, Ni's fitted energy, α-rhombohedral B and O₂'s fitted energy.", "Our list of phases has no other structure of this formula, so none was compared.", "In our tests on oxides, the gap in r²SCAN with a U missed measured ones by 0.5 eV on average, and was about as often too wide as too narrow.", "r²SCAN+U can choose the wrong magnetic order, or give one to a crystal that really has none."], "caution": "Some of these results are doubtful; see the notes after them.", "structure": {"cell": {"a": 4.75, "c": 15.23}, "sites": [["Tl", "3a", 0, 0, 0], ["Ni", "3b", 0, 0, 0.5], ["B", "6c", 0, 0, 0.24], ["O", "18f", 0.0311, 0.3036, 0.2428]], "relaxed_in": "r²SCAN+U (U = 2.4 eV on Ni)", "before_relaxation": {"source": "a calculated one from the Alexandria database", "space_group": "R-3", "cell": {"a": 4.818, "c": 15.354}, "sites": [["Tl", "3a", 0, 0, 0], ["Ni", "3b", 0, 0, 0.5], ["B", "6c", 0, 0, 0.2413], ["O", "18f", 0.0313, 0.3018, 0.2432]]}}, "values": {"formation_energy_eV_per_atom": -1.77, "energy_above_hull_meV_per_atom": 48, "band_gap_eV": 0.32, "gap_is_direct": false, "least_direct_gap_eV": 0.51, "density_g_per_cm3": 6.37, "volume_Å3_per_atom": 9.92, "magnetic_order": "ferromagnetic", "kind_of_order_is_decided_in_this_method": false, "net_moment_μB_per_formula_unit": 1.0, "formation_energy_with_spin_orbit_eV_per_atom": -1.759, "band_gap_with_spin_orbit_eV": 0.32, "dimensions_of_bonding": 3, "is_polar": false, "nearest_neighbours_Å": {"B–O": 1.37, "Ni–O": 1.98, "Tl–O": 2.27}, "neighbours": {"Tl": "6 O at 2.27 Å [TlO₆ octahedron, angles 87 to 93°]", "Ni": "6 O at 1.98 Å [NiO₆ octahedron]", "B": "3 O at 1.37 Å", "O": "1 B at 1.37 Å, 1 Ni at 1.98 Å (B–O–Ni 123°) and 1 Tl at 2.27 Å"}, "shortest_distances_of_other_pairs_Å": {"Tl–Ni": 3.74}, "lowest_mixture_of_other_formulas": [{"formula": "TlBO3", "space_group": "R-3c", "share_of_atoms": 0.5, "formation_energy_eV_per_atom": -1.793, "structure_is_by_analogy": true}, {"formula": "NiB2O4", "space_group": "C2/c", "share_of_atoms": 0.28, "formation_energy_eV_per_atom": -2.258, "structure_is_from": "the Materials Project"}, {"formula": "Ni3O2(BO3)", "space_group": "P2/m", "share_of_atoms": 0.18, "formation_energy_eV_per_atom": -1.608, "structure_is_by_analogy": true}, {"formula": "O2", "share_of_atoms": 0.04}], "energy_above_that_mixture_meV_per_atom": 48}, "notes_on_the_results": {"notes": ["Another state ties with parallel spins, which are shown by convention.", "Through its 6 O, Tl shares corners with 6 Ni and 6 B. Through its 6 O, Ni shares corners with 6 Tl and 6 B. Through its 3 O, B shares corners with 3 Tl and 3 Ni.", "The magnetic order is undecided, since the lowest states are too close to rank with confidence.", "A distortion to a lower symmetry strains the crystal by up to 2.9% and shifts atoms by up to 0.08 Å, which is averaged out in the structure that is given. Before that averaging, Ni has 6 O (2 at 1.90, 2 at 1.91 and 2 at 2.11 Å).", "Occupations of the d shells' natural orbitals, out of 1 for each spin, with U = 2.4 eV on Ni: Ni, majority 1.00 × 3, 0.99, 0.65 and minority 1.00 × 3, 0.29, 0.18.", "The electrons with a U may settle in several states, and this is the lowest that a search found in this cell.", "The band gap is indirect, from a point near k = (0.47, −0.22, 0.08) to a point near k = (0.33, −0.15, 1.42). Both edges of the gap belong to the majority spin. The least direct gap within one spin lies at a point near k = (0.47, −0.26, 0.33). Here k is in the reciprocal axes of the conventional cell.", "Spin–orbit coupling changes the gap by at most a third, and on average narrows the direct gaps by under a third of the least one, so the bands are taken not to be inverted by it."]}, "run_times": {"relaxation_and_ground_state": ["The learned potential PET-OMat, first guess at the structure, which DFT may not use (10 atoms): 7 s on 4 vCPUs (AMD EPYC).", "Our DFT code, r²SCAN+U single point, 12 runs (10 atoms): from 10 s (60 k-points, spin-polarised, light settings) to 23 s (400 k-points, spin-polarised, light settings) on 4 vCPUs (Intel Xeon), summing to 3.1 min.", "Our DFT code, r²SCAN+U single point, 36 runs (spin-polarised): from 6 s (10 atoms, 196 k-points, light settings) to 44 s (20 atoms, 224 k-points) on 16 vCPUs, summing to 8.8 min.", "Our DFT code, r²SCAN+U search for the lowest filling of the orbitals, 3 runs (10 atoms, spin-polarised, light settings): from 8 s (25 k-points) to 16 s (36 k-points) on 4 vCPUs (Intel Xeon), summing to 37 s.", "Our DFT code, r²SCAN+U relaxation, 5 runs (spin-polarised): from 26 s (10 atoms, 432 k-points, 6 steps) to 65 s (10 atoms, 432 k-points, 13 steps) on 16 vCPUs (Intel Xeon), summing to 4.0 min.", "Our DFT code, r²SCAN+U single point with band energies, 4 runs (10 atoms, spin-polarised): from 7 s (432 k-points, bands at 45 k-points) to 36 s (432 k-points, bands at 646 k-points) on 16 vCPUs, summing to 69 s.", "Our DFT code, r²SCAN+U+SOC single point with band energies, 2 runs (10 atoms, 144 k-points): 17 s (bands at 23 k-points) and 27 s (with a search for the band edges over many further k-points) on 16 vCPUs (Intel Xeon).", "Together these used 4.2 vCPU-hours."]}}